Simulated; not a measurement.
{"formula": "NdZnSn", "space_group": "P6_3/mmc", "property": "Mössbauer parameters", "of": {"nucleus": "119Sn"}, "method": {"name": "r²SCAN", "program": "our DFT code", "known_error": "In our tests its isomer shifts missed 27 measured ones by 0.12 mm/s on average, and its splittings were typically a quarter off, and too large for tin(II)."}, "notes": ["The parameters are for atoms at rest. Velocities are for the γ ray of 23.87 keV. The splitting has the sign of eQVzz, for the excited level's tabulated quadrupole moment Q of −132 mb (Stone, IAEA, INDC(NDS)-0833, 2021).", "The isomer shift is against CaSnO₃ or SnO₂, from the density at the nucleus by a straight line that is fitted to the measured shifts of 27 sites. How well it ranks similar crystals hasn't been tested. Any hyperfine field from the 4f moments of Nd is left out.", "Spin–orbit coupling is left out, which can move the gradients at and beside Sn. In our tests it moved some heavy elements' by next to nothing, and Bi's in Bi₂Se₃ by over half.", "The remaining notes are on the crystal's structure and ground state.", "Nd is calculated as trivalent, with its 4f electrons held in the core, so their moment and levels are left out. Its PAW file is pslibrary's, regenerated with an added f projector that was set by agreement with VASP.", "The ground state's values with spin–orbit coupling are our DFT code's without it, plus the changes that VASP finds in r²SCAN, since our DFT code can't add it with our PAW files that hold 4f electrons in the core."], "structure": {"cell": {"a": 4.525, "c": 16.768}, "sites": [["Nd", "2a", 0, 0, 0], ["Nd", "2b", 0, 0, 0.25], ["Zn", "4f", "1/3", "2/3", 0.1571], ["Sn", "4f", "1/3", "2/3", 0.6164]], "relaxed_in": "r²SCAN", "starting_structure": "a calculated one from the Materials Project"}, "values": {"sites": {"Sn": {"isomer_shift_mm_per_s": 1.73, "quadrupole_splitting_mm_per_s": 0.42, "Vzz_1e21_V_per_m2": -5.08, "asymmetry": 0, "Vzz_axis": "along c"}}}, "ground_state": {"method": "r²SCAN", "program": "our DFT code", "energy_above_hull_meV_per_atom": 0, "magnetic_order_without_4f_moments": "none"}, "notes_on_the_results": {"notes": ["By Löwdin's projections, Sn's valence shell holds 1.46 s and 3.54 p electrons, of which the p orbital along the axis of Vzz holds 1.18 electrons, and the two across it 1.18 each on average. These counts move charge from anions to cations, so they compare only between sites with like neighbours, and to about 0.03 electron. In our tests an imbalance of under 0.2 electron followed the gradient poorly. In a few test crystals an s electron was worth about +3.6 mm/s of shift, and a p electron −0.4."]}, "run_times": {"this_property": ["Our DFT code, r²SCAN single point with electric field gradients (12 atoms, 784 k-points): 13 s on 16 vCPUs (AMD EPYC).", "Our DFT code, r²SCAN single point with electric field gradients (12 atoms, 363 k-points): 20 s on 4 vCPUs (AMD EPYC).", "Our DFT code, r²SCAN single point (12 atoms, 363 k-points): 25 s on 4 vCPUs (AMD EPYC).", "Together these used 6.5 vCPU-minutes."]}}